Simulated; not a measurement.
{"formula": "InSb", "space_group": "F-43m", "property": "point defect", "of": {"defect": "Sn on In's site"}, "method": {"name": "r²SCAN+rVV10 supercell at one k-point, searched from several starting structures in PBEsol, corrected for its size, and set against HSE06's band edges, with the energies of the states that are stable or nearly so from a larger supercell of 128 atoms", "program": "VASP 6.6.1, with our DFT code for the band edges and the permittivity, and pydefect 0.10.1 for the correction", "known_error": "Twenty donors' levels were 0.15 eV from measured ones on average, but the seven deeper than 0.1 eV were 0.4 off and the worst 1.4; formation energies were 0.5 eV off for Schottky and Frenkel pairs, nearly all in halides, and a like calculation of neutral oxygen vacancies was 0.8 eV off; those tests had no larger supercell."}, "notes": ["Charges from +1 to −1 were calculated, in a supercell of 54 atoms whose images lie 13.8 Å apart. There, at one mean-value k-point, away from Γ, VASP relaxed nine defect structures with PBEsol, and then, with r²SCAN+rVV10, the best at each charge that the defect held. A relaxation stops, often at its first step in the second functional, once it is predicted to gain under 4 meV more in the first or 8 meV in the second, and that gain is counted. One that runs out of steps may have up to 50 meV left. The size correction (after Kumagai and Oba) uses a static permittivity of 16.0, from our DFT code's perturbation theory with r²SCAN. That functional gives this crystal a direct gap of only 0.12 eV, so the permittivity is a rough one, from a coarse k-mesh that avoids the points of high symmetry.", "The remaining notes are on the crystal's structure and ground state.", "With spin–orbit coupling a gap in r²SCAN+rVV10 is usually too narrow, so it needn't be nearer the real one than the gap without."], "caution": "Some of these results are doubtful; see the notes after them.", "values": {"host_band_gap_eV": 0.36, "stable_charges": [1, 0], "further_charges_may_be_stable": true, "transition_levels": [{"charges": "+1/0", "above_valence_band_eV": 0.36, "below_conduction_band_eV": 0.0, "kind": "shallow donor"}], "formation_energy_with_fermi_level_at_valence_band_top_eV": {"+1": -0.13, "0": 0.23}, "formation_energy_with_fermi_level_in_mid_gap_eV": 0.06, "growth_for_these_energies": {"favours_the_defect": "most", "chemical_potentials_from_elements_at_0_K_eV": {"Sn": 0.0, "In": -0.39}, "in_equilibrium_with": ["solid SnSb from the Materials Project"]}}, "structure": {"cell": {"a": 6.521}, "sites": [["In", "4a", 0, 0, 0], ["Sb", "4c", 0.25, 0.25, 0.25]], "relaxed_in": "r²SCAN+rVV10", "starting_structure": "a measured one from the Crystallography Open Database"}, "ground_state": {"method": "r²SCAN+rVV10", "program": "our DFT code", "energy_above_hull_meV_per_atom": 0, "magnetic_order": "none"}, "notes_on_the_results": {"notes": ["Aligned by the mean electrostatic potential, HSE06's valence-band top lies 0.13 eV below r²SCAN+rVV10's, and its conduction-band bottom 0.13 eV above r²SCAN+rVV10's, whose gap is 0.11 eV with the supercell's settings. Spin–orbit coupling is left out, and may narrow that gap by up to a few tenths of an eV. Unless it is said below, a deep level stays put while those edges move, so its depth changes by that edge's shift.", "With r²SCAN+rVV10, VASP also relaxed the states that are stable or nearly so in a larger supercell, of 128 atoms whose images lie 18.4 Å apart, and corrected them likewise. That changed their energies by −0.01 eV at +1. The results include those changes, while the structures and any other state's energy are the first cell's. Counting from the valence-band top, the first cell alone gave (+1/0) shallow, under 0.01 eV from the conduction-band bottom by a hydrogen-like model.", "The level (+1/0) is shallow: no deeper state of its electron was found by a search that began in PBEsol, and a hydrogen-like model with a calculated band mass of 0.045 free-electron masses binds it by under 0.01 eV.", "At a charge of +1, it has 4 Sb at 2.85 Å, where In had 4 Sb at 2.82 Å.", "With the Fermi level at the valence-band top, the formation energy is 1.76 eV at a charge of −1. By these runs that charge is never stable, and in a larger cell the defect may not keep it.", "With the Fermi level less than 0.13 eV above the valence-band top its energy is below zero, so it would form until it had pushed the Fermi level back.", "A DX centre isn't ruled out, since the search has missed that deep state of charge −1 in other such donors. With so narrow a gap in r²SCAN the bands are far from parabolic, so the band mass is rough, and so is a shallow level's depth. Only the nearest neighbours are listed, so longer bonds may be left out.", "The remaining notes are on the crystal's structure and ground state.", "In r²SCAN+rVV10, a gap as narrow as this crystal's is often half the real one, or less."]}, "run_times": {"this_property": ["Our DFT code, r²SCAN single point, 2 runs (2 atoms): 3 s (8×8×8 k-mesh) and 7 s (5×5×5 k-mesh) on 4 vCPUs (Intel Xeon).", "Our DFT code, r²SCAN single point with band energies, 4 runs (2 atoms, 7×7×7 k-mesh): from 4 s (bands at 4 k-points) to 12 s (bands at 2 k-points) on 4 vCPUs (Intel Xeon), summing to 30 s.", "Our DFT code, HSE06 single point (2 atoms, 6×6×6 k-mesh): 5 s on 16 vCPUs (Intel Xeon).", "Our DFT code, HSE06 single point with band energies, 3 runs (2 atoms, 6×6×6 k-mesh, bands at 2 k-points): 9 to 46 s each on 16 vCPUs (Intel Xeon), summing to 65 s.", "Our DFT code, r²SCAN DFPT permittivity and Born charges with their ground state (2 atoms, 5×5×5 k-mesh): 37 s on 4 vCPUs (Intel Xeon).", "Our DFT code, r²SCAN DFPT Γ-point phonons with their ground state (2 atoms, 5×5×5 k-mesh): 40 s on 4 vCPUs (Intel Xeon).", "pydefect, finite-size charge corrections, 11 runs: 2 to 3 s each on 4 vCPUs (AMD EPYC), summing to 25 s.", "Its runs, timed or not, include those on the perfect crystal, and any on an element, but not those behind its hull of competing phases."]}}